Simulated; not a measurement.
{"formula": "SiAs", "space_group": "R-3m", "property": "relaxed structure and formation energy", "method": {"name": "r²SCAN+rVV10", "program": "dft", "known_error": "On layered crystals in our tests, it missed measured formation enthalpies by 0.08 eV per atom and volumes by 1.9% on average. Its competing phases and elements may have used any of our builds. Put on one zero, their energies agreed within 0.13 meV per atom in nine of ten, but about one magnetic run in fifty ended in another state."}, "notes": ["The hull is built from a list of measured and predicted phases of these elements, in the same method. Most of those were relaxed by a learned potential and then loosely by DFT, which in a few left the potential's cell as it was."], "caution": "Some of these results are doubtful; see the notes after them.", "structure": {"cell": {"a": 3.675, "c": 23.364}, "sites": [["Si", "6c", 0, 0, 0.0497], ["As", "6c", 0, 0, 0.2378]], "relaxed_in": "r²SCAN+rVV10", "before_relaxation": {"source": "a calculated one from the Alexandria database", "space_group": "C2/m", "cell": {"a": 6.425, "b": 3.711, "c": 8.763, "beta": 98.48}, "sites": [["Si", "4i", 0.0269, 0, 0.1348], ["As", "4i", 0.2811, 0, 0.739]]}}, "values": {"formation_energy_eV_per_atom": -0.098, "energy_above_hull_meV_per_atom": 15, "cohesive_energy_eV_per_atom": 4.04, "band_gap_eV": 0.73, "gap_is_direct": false, "least_direct_gap_eV": 1.81, "density_g_per_cm3": 3.76, "volume_Å3_per_atom": 22.77, "magnetic_order": "none", "dimensions_of_bonding": 2, "is_polar": false, "nearest_neighbours_Å": {"Si–Si": 2.32, "Si–As": 2.38}, "neighbours": {"Si": "1 Si at 2.32 Å and 3 As at 2.38 Å [SiAs₃, with angles of 101°]", "As": "3 Si at 2.38 Å"}, "lowest_mixture_of_other_formulas": [{"formula": "SiAs2", "space_group": "Pbam", "share_of_atoms": 0.75, "formation_energy_eV_per_atom": -0.104, "structure_is_from": "the Materials Project"}, {"formula": "Si", "share_of_atoms": 0.25}], "energy_above_that_mixture_meV_per_atom": -20}, "measured": ["Measured on SiAs (C2/m): band gap 1.45 eV (powder, diffuse reflectance).", "Measured on SiAs (C2/m): density 3.76 g/cm³."], "notes_on_the_results": {"notes": ["DFT reaches this structure both by itself and after a learned potential has taken the relaxation's first steps. No distortion of lower symmetry was looked for, except any that an order of spins or orbitals brings, so the crystal may be unstable against one.", "The crystal's relaxation began in space group C2/m with 4 atoms in the primitive cell, and ended within 0.03 Å of the higher symmetry of space group R-3m.", "Through its 3 As, Si shares corners with 6 Si (Si–As–Si 101°).", "The strongest bonds, judged by their lengths, form layers, and the shortest contact between those is As–As at 3.94 Å.", "The formation energy is relative to diamond Si and grey As.", "The crystal lies 15 meV per atom above another structure of this formula, one built by analogy with a form of SiP, in space group Cmc2_1. That structure has a formation energy of −0.113 eV per atom and 23.0 Å³ per atom, and is listed with 24 atoms in its primitive cell. On its own mesh of k-points, that structure's gap is 1.6 eV in r²SCAN+rVV10.", "No moments survive from a start with parallel spins.", "The band gap is indirect, from the zone-boundary point k = (0, 0, 1.5) to the zone-boundary point k = (0.5, 0, 0.5). The least direct gap lies at the zone-boundary point k = (0, 0, 1.5). Here k is in the reciprocal axes of the conventional cell.", "At its size, the gap in r²SCAN+rVV10 is typically 20 to 40% too narrow, by our tests, and can be under half the real one."]}, "run_times": {"relaxation_and_ground_state": ["The learned potential PET-MAD, first guess at the structure, which DFT may not use (4 atoms): 14 s on 4 vCPUs (AMD EPYC).", "r²SCAN+rVV10 single point, 2 runs (4 atoms, spin-polarised): 8 s (96 k-points) and 8 s (98 k-points) on 4 vCPUs (AMD EPYC).", "r²SCAN+rVV10 relaxation, 4 runs (4 atoms): from 6 s (96 k-points, 2 steps) to 10 s (108 k-points, 6 steps) on 4 vCPUs (AMD EPYC), summing to 34 s.", "r²SCAN+rVV10 relaxation (4 atoms, 400 k-points, 7 steps): 12 s on 16 vCPUs (AMD EPYC).", "r²SCAN+rVV10 single point with band energies, 3 runs (4 atoms, 338 k-points): from 5 s (bands at 30 k-points) to 8 s (bands at 156 k-points) on 4 vCPUs (AMD EPYC), summing to 20 s.", "Together these used 8.8 vCPU-minutes."]}}